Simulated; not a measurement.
{"formula": "C8H6BrNS2", "space_group": "P2_1", "property": "band gap", "method": {"name": "HSE06, without phonons or spin–orbit coupling, but for the values that name the coupling", "program": "dft", "known_error": ""}, "notes": ["HSE06's band edges were sought on its k-mesh, at points where the ground state's bands lie at or near their edges, and where its own levels pointed to a narrower gap. So a place that symmetry doesn't fix is usually taken from those bands, and is only rough.", "Coordinates of k are in the reciprocal axes of the conventional cell."], "values": {"band_gap_eV": 3.76, "gap_type": "indirect", "valence_top_at": "near k = (0, 0, 0.25)", "conduction_bottom_at": "zone-boundary point k = (0, 0.5, 0.5)", "least_direct_gap_eV": 4.02, "least_direct_gap_at": "near k = (0.27, 0, −0.23)", "band_gap_with_spin_orbit_eV": 3.75}, "structure": {"cell": {"a": 9.74, "b": 3.893, "c": 11.563, "beta": 96.32}, "sites": [["C", "2a", 0.1038, 0, 0.3446], ["C", "2a", 0.1226, 0.0817, 0.8932], ["C", "2a", 0.1416, 0.9228, 0.4609], ["C", "2a", 0.1916, 0.9095, 0.262], ["C", "2a", 0.2658, 0.7528, 0.4938], ["C", "2a", 0.2705, 0.862, 0.0918], ["C", "2a", 0.3177, 0.7424, 0.299], ["C", "2a", 0.3565, 0.6603, 0.4149], ["H", "2a", 0.0076, 0.1325, 0.3177], ["H", "2a", 0.0403, 0.8937, 0.8974], ["H", "2a", 0.0755, 0.9963, 0.5262], ["H", "2a", 0.1031, 0.3089, 0.9435], ["H", "2a", 0.1307, 0.1535, 0.8031], ["H", "2a", 0.4521, 0.527, 0.4421], ["N", "2a", 0.1679, 0.9734, 0.1443], ["S", "2a", 0.2882, 0.9009, 0.9453], ["S", "2a", 0.407, 0.6656, 0.1804], ["Br", "2a", 0.3126, 0.6366, 0.6532]], "relaxed_in": "r²SCAN+rVV10", "starting_structure": "a measured one from the Crystallography Open Database"}, "ground_state": {"method": "r²SCAN+rVV10", "program": "dft", "energy_above_hull_meV_per_atom": 262, "band_gap_eV": 3.05, "magnetic_order": "none"}, "notes_on_the_results": {"notes": ["The gap with spin–orbit coupling is HSE06's, less the 0.01 eV that the coupling takes from the gap in r²SCAN on this structure."]}, "run_times": {"this_property": ["HSE06 single point with band energies (36 atoms, 12 k-points, bands at 6 k-points): 33 s on 16 vCPUs (Intel Xeon).", "r²SCAN single point (36 atoms, 24 k-points): 15 s on 4 vCPUs (AMD EPYC).", "r²SCAN single point (36 atoms, 96 k-points): 13 s on 16 vCPUs (AMD EPYC).", "r²SCAN single point with band energies, 3 runs (36 atoms, 24 k-points): from 10 s (bands at 10 k-points) to 15 s (bands at 41 k-points) on 16 vCPUs, summing to 40 s.", "r²SCAN+SOC single point with band energies (36 atoms, 24 k-points, with a search for the band edges over many further k-points): 99 s on 16 vCPUs (AMD EPYC).", "Together these used 50 vCPU-minutes.", "Of these, the runs added for a study of the band edges with spin–orbit coupling (methods run: r²SCAN, r²SCAN+SOC) used 42 vCPU-minutes.", "A calculation may also rest on runs that weren't added for it."]}}